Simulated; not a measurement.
{"formula": "C16H16Cl2O2Sn", "space_group": "Cc", "property": "refractive index and optical absorption", "method": {"name": "r²SCAN+rVV10 by independent particles, moved to HSE06's gap, without excitons, local fields, phonons or spin–orbit coupling", "program": "dft", "known_error": "In our tests on 54 crystals with direct gaps over 1.2 eV, it missed the refractive index measured below the gap by 3% on average, while Abbe numbers were about a quarter too high, and absorption near the edge was often only half the measured."}, "notes": ["Local fields would lower the index and the absorption most for light polarised perpendicular to its chains.", "Coordinates of k are in the reciprocal axes of the conventional cell.", "The remaining notes are on the crystal's structure and ground state.", "The gap in r²SCAN+rVV10 is typically 20 to 30% too narrow, by our tests."], "structure": {"cell": {"a": 12.336, "b": 11.811, "c": 11.208, "beta": 92.93}, "sites": [["Sn", "4a", -0.0011, 0.0446, -0.001], ["H", "4a", 0.0022, 0.4672, 0.7009], ["H", "4a", 0.1018, 0.1293, 0.6934], ["H", "4a", 0.1491, 0.1864, 0.4002], ["H", "4a", 0.1459, 0.266, 0.9851], ["H", "4a", 0.1463, 0.4373, 0.859], ["H", "4a", 0.1842, 0.4861, 0.5888], ["H", "4a", 0.2311, 0.0639, 0.9069], ["H", "4a", 0.2559, 0.3683, 0.538], ["H", "4a", 0.2827, 0.2108, 0.7389], ["H", "4a", 0.2927, 0.4282, 0.678], ["H", "4a", 0.3136, 0.4449, 0.9391], ["H", "4a", 0.3575, 0.3944, 0.0808], ["H", "4a", 0.3561, 0.1745, 0.1682], ["H", "4a", 0.3591, 0.3501, 0.2882], ["H", "4a", 0.4114, 0.019, 0.4537], ["H", "4a", 0.4376, 0.1575, 0.6181], ["C", "4a", 0.0029, 0.1948, 0.8944], ["C", "4a", 0.0026, 0.3909, 0.7545], ["C", "4a", 0.0258, 0.136, 0.2654], ["C", "4a", 0.0836, 0.2255, 0.3458], ["C", "4a", 0.0834, 0.2768, 0.9141], ["C", "4a", 0.0837, 0.3738, 0.8435], ["C", "4a", 0.1535, 0.0258, 0.5476], ["C", "4a", 0.1692, 0.1035, 0.6411], ["C", "4a", 0.2418, 0.0048, 0.9809], ["C", "4a", 0.2715, 0.1498, 0.6669], ["C", "4a", 0.2652, 0.4484, 0.5863], ["C", "4a", 0.3438, 0.0419, 0.5068], ["C", "4a", 0.3435, 0.4713, 0.0283], ["C", "4a", 0.3586, 0.1196, 0.5995], ["C", "4a", 0.4208, 0.189, 0.2359], ["C", "4a", 0.4221, 0.2872, 0.3046], ["O", "4a", 0.0131, 0.1596, 0.1566], ["O", "4a", 0.4962, 0.4532, 0.8136], ["Cl", "4a", 0.1406, 0.3365, 0.263], ["Cl", "4a", 0.4891, 0.2206, 0.9467]], "relaxed_in": "r²SCAN+rVV10", "starting_structure": "a measured one from the Crystallography Open Database"}, "values": {"refractive_index_at_long_wavelengths": 1.73, "electronic_permittivity": 2.98, "refractive_index_at_589_nm": 1.76, "refractive_index_at_589_nm_by_polarisation": {"at 11° from c": 1.75, "along b": 1.75, "at 14° from a": 1.79}, "birefringence_at_long_wavelengths": 0.04, "birefringence_at_589_nm": 0.046, "abbe_number": 30, "onset_of_direct_absorption_at_1_per_μm_eV": 5.2, "onset_above_band_gap_eV": 0.01, "onset_of_direct_absorption_at_10_per_μm_eV": 5.68, "direct_absorption_at_589_nm_per_μm": 0, "efficiency_of_an_ideal_solar_cell_0.5_μm_thick_by_direct_absorption_percent": 0.0}, "ground_state": {"method": "r²SCAN+rVV10", "program": "dft", "energy_above_hull_meV_per_atom": 239, "magnetic_order": "none"}, "notes_on_the_results": {"notes": ["Every transition is moved up by 0.92 eV, which makes the least direct gap 5.20 eV, as in HSE06. That is also its band gap.", "The transition across r²SCAN+rVV10's least direct gap, at the zone-boundary point k = (1, 0, 0), is weak: its Kane energy 2|p|²/m is 0.05 eV, as a mean over polarisations. That is summed over the 2 transitions within about 0.03 eV of the lowest. The first transition at that point whose mean Kane energy is 1 eV or more lies 0.73 eV higher.", "The polarisations' onsets lie close together: their spread, from where one reaches 1 per μm to where all do, is 0.02 eV.", "Up to 12 eV, the mean ε₂, smoothed by 0.1 eV, has peaks of 6.4 at 6.2 eV, 1.5 at 7.9 eV and 2.2 at 10.0 eV.", "The onsets share the error of HSE06's gap. In our tests on crystals other than halides to which it gave 4 to 6 eV, HSE06 missed 14 measured band gaps by 0.4 eV on average, nearly always too narrow, and 28 edges of absorption by as much, either way."]}, "run_times": {"this_property": ["HSE06 single point with band energies (74 atoms, 8 k-points, bands at 3 k-points): 53 s on 32 vCPUs (AMD EPYC).", "r²SCAN+rVV10 single point with independent-particle optics (74 atoms, 24 k-points, 12-point k-mesh for the optics, 309 bands, k·p interpolation between the k-points): 64 s on 16 vCPUs (AMD EPYC).", "r²SCAN+rVV10 single point with independent-particle optics (74 atoms, 24 k-points, 1 k-point for the optics, 116 empty bands): 54 s on 16 vCPUs (AMD EPYC).", "Together these used 60 vCPU-minutes."]}}